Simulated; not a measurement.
{"material": "Ca₂In on Si(001)", "family": "metallic compounds on silicon and germanium", "design": {"semiconductor": "Si", "face": "(001)", "contact": "Ca2In"}, "name": "Ca₂In on Si(001)", "semiconductor": "Si", "semiconductor_face": "(001)", "contact": "Ca2In", "contact_structure": "relaxed from COD 7222694", "contact_space_group": "Pnma", "spin": "none, so any magnetic order is left out", "terminating_element": null, "segregated_element": null, "method": "Periodic cells of alternating semiconductor and contact, each with two interfaces and its own orientation of the contact, which takes the strain. The learned potential PET-MAD chose each cell's endings and arrangement. Our DFT code then relaxed all but the semiconductor's middle in r²SCAN (PAW, 480 eV). That build's own runs of the bulk crystals set its energies and levels against tables of the crystals' lattices, energies of formation and HSE06 band edges. Those tables and the comparison with measurements were made beforehand, with older builds of our DFT code. The potential searched cell 2 twice, on slabs with 6 and with 12 Å of the contact, and the first structure was kept unless the second was over 0.02 J/m² lower by that potential. A barrier joins r²SCAN's Fermi level to the bulk's HSE06 band edges through the electrostatic potential in that middle, with spin–orbit coupling in the valence edge. It and the interface energy are means of the cell's two interfaces. The interface energy is against the bulk semiconductor and the strained contact, whose strain energy is the learned potential's, at the chemical potentials given, which are in the middle of any range that is left free, and against the pure element for any added atoms. That with no reservoir has each cell at the potentials that favour it least, of those that the two crystals allow. A relaxation has settled once its forces are under 0.12 eV/Å and the next step promises under 0.03 eV, or once they are under 0.35 eV/Å and two steps have gained under 0.03 eV.", "check_against_measurements": {"summary": "This method failed its comparison with measurements on such contacts. Against published barriers of 12 compound contacts on Si and Ge, half of them sputtered nitrides and most with one reading, it was 0.30 eV off (root mean square). The difference between two contacts was 0.36 eV off, which is worse than the 0.26 eV of predicting none, and had the right sign in only 7 of 18 pairs that differ by 0.2 eV or more. Three of the nitrides, including the worst miss, had an amorphous layer at the interface, which the calculation lacks, but it fails without them too. SiGe and interface energies are unchecked. So these values are this method's, and aren't known to be a real contact's.", "properties": {}}, "notes": ["every interface is clean and at 0 K; the search lets the outer 3 to 4 Å of each crystal mix, which for a reactive metal can take up most or all of the contact, as that may be only 11 Å thick", "the search is short and can miss the lowest arrangement, and the barriers have no image lowering or band bending", "the k-mesh is shifted to leave out the zone's centre, so states at a band's very edge aren't sampled; a negative barrier means that the Fermi level lies in the band, and its size is rough", "VASP supplied the band edges' small steps from the k-mesh to the true extrema, and the spin–orbit shift"], "caution": "Some of these results are doubtful; see the notes after them.", "electron_barrier_eV": 0.24, "hole_barrier_eV": 0.88, "hse06_band_gap_eV": 1.12, "interface_energy_J_per_m2": 0.07, "interface_energy_with_no_reservoir_J_per_m2": 0.2, "values_are": "means over the cells", "cells_without_a_result": 0, "barrier_standard_error_eV": 0.08, "barrier_standard_error_is": "from the 0.14 eV by which such a contact's cells usually scatter", "chemical_potentials_against_the_elements_eV": {"Si": 0.0, "Ca": -0.35, "In": -0.7}, "cells": [{"contact_face": "(001)", "contact_strains_percent": [6.4, -4.5], "area_angstrom2": 118.4, "formula": "Ca42In18Si160", "electron_barrier_eV": 0.28, "hole_barrier_eV": 0.84, "interface_energy_J_per_m2": -0.11, "k_mesh": [4, 2, 1], "largest_force_eV_per_angstrom": 0.082, "relaxation_settled": true, "thickest_mixed_layer_angstrom": 0.0, "contact_atoms": 60, "contact_atoms_over_3.6_angstrom_from_the_semiconductors": 36, "structure_from_the_learned_potential": {"lattice_angstrom": [[7.693, 0.0, 0.0], [0.0, 15.386, 0.0], [0.65, -4.512, 43.387]], "species": ["Ca", "Ca", "Ca", "In", "In", "In", "Ca", "Ca", "Ca", "Ca", "Ca", "Ca", "Si", "Si", "Si", "Si", "Si", "Si", "Si", "Si", "Si", "Si", "Si", "Si", "Si", "Si", "Si", "Si", "Si", "Si", "Si", "Si", "Si", "Si", "Si", "Si", "Si", "Si", "Si", "Si", "Si", "Si", "Si", "Si", "Si", "Si", "Si", "Si", "Si", "Si", "Si", "Si", "Si", "Si", "Si", "Si", "Si", "Si", "Si", "Si", "Si", "Si", "Si", "Si", "Si", "Si", "Si", "Si", "Si", "Si", "Si", "Si", "Si", "Si", "Si", "Si", "Si", "Si", "Si", "Si", "Si", "Si", "Si", "Si", "Si", "Si", "Si", "Si", "Si", "Si", "Si", "Si", "Si", "Si", "Si", "Si", "Si", "Si", "Si", "Si", "Si", "Si", "Si", "Si", "Si", "Si", "Si", "Si", "Si", "Si", "Si", "Si", "Si", "Si", "Si", "Si", "Si", "Si", "Si", "Si", "Si", "Si", "Si", "Si", "Si", "Si", "Si", "Si", "Si", "Si", "Si", "Si", "Si", "Si", "Si", "Si", "Si", "Si", "Si", "Si", "Si", "Si", "Si", "Si", "Si", "Si", "Si", "Si", "Si", "Si", "Si", "Si", "Si", "Si", "Si", "Si", "Si", "Si", "Si", "Si", "Si", "Si", "Si", "Si", "Si", "Si", "Si", "Si", "Si", "Si", "Si", "Si", "Ca", "Ca", "Ca", "Ca", "Ca", "Ca", "In", "In", "In", "Ca", "Ca", "Ca", "Ca", "Ca", "Ca", "In", "In", "In", "Ca", "Ca", "Ca", "Ca", "Ca", "Ca", "In", "In", "In", "Ca", "Ca", "Ca", "Ca", "Ca", "Ca", "In", "In", "In", "Ca", "Ca", "Ca", "Ca", "Ca", "Ca", "In", "In", "In", "Ca", "Ca", "Ca"], "cartesian_positions_angstrom": [[6.018, 3.353, -16.228], [6.025, 8.194, -16.216], [5.957, 13.477, -15.65], [1.859, 3.334, -15.72], [1.861, 8.216, -15.721], [1.99, 13.492, -15.252], [3.802, 5.773, -14.288], [3.83, 1.134, -14.293], [3.837, 10.415, -14.285], [0.043, 5.773, -13.956], [0.009, 1.296, -13.894], [0.007, 10.255, -13.886], [5.747, 3.556, -13.239], [5.748, 7.995, -13.238], [1.958, 3.534, -13.074], [1.958, 8.016, -13.076], [5.766, 12.265, -12.807], [5.765, 14.682, -12.805], [1.929, 14.67, -12.714], [1.93, 12.277, -12.72], [3.908, 7.798, -11.734], [7.649, 3.737, -11.739], [3.909, 3.76, -11.732], [7.651, 7.818, -11.74], [3.877, 15.239, -11.453], [3.878, 11.708, -11.457], [7.663, 11.752, -11.417], [7.661, 15.195, -11.413], [3.865, 5.779, -10.405], [7.687, 5.777, -10.409], [3.859, 1.902, -10.263], [3.859, 9.657, -10.268], [7.69, 1.888, -10.256], [7.688, 9.67, -10.261], [3.85, 13.471, -9.954], [7.693, 13.471, -9.889], [1.931, 5.776, -9.007], [5.774, 5.773, -8.984], [1.933, 1.921, -8.892], [1.931, 9.63, -8.897], [5.771, 1.915, -8.878], [5.769, 9.636, -8.88], [1.943, 13.466, -8.641], [5.755, 13.467, -8.635], [1.925, 7.677, -7.561], [1.926, 3.875, -7.56], [5.774, 7.679, -7.553], [5.774, 3.869, -7.549], [1.927, 11.485, -7.423], [1.928, 0.061, -7.423], [5.768, 0.058, -7.414], [5.768, 11.49, -7.414], [3.845, 11.519, -6.084], [3.846, 0.022, -6.084], [3.848, 3.855, -6.161], [3.848, 7.686, -6.162], [0.003, 11.521, -6.088], [0.004, 0.019, -6.088], [0.005, 3.855, -6.161], [0.003, 7.686, -6.162], [3.846, 13.462, -4.76], [3.846, 1.923, -4.76], [3.846, 5.77, -4.76], [3.846, 9.616, -4.76], [0.0, 13.462, -4.76], [0.0, 1.923, -4.76], [0.0, 5.77, -4.76], [0.0, 9.616, -4.76], [5.77, 9.616, -3.4], [5.77, 13.462, -3.4], [5.77, 1.923, -3.4], [5.77, 5.77, -3.4], [1.923, 9.616, -3.4], [1.923, 13.462, -3.4], [1.923, 1.923, -3.4], [1.923, 5.77, -3.4], [5.77, 11.539, -2.04], [5.77, 15.386, -2.04], [5.77, 3.846, -2.04], [5.77, 7.693, -2.04], [1.923, 11.539, -2.04], [1.923, 15.386, -2.04], [1.923, 3.846, -2.04], [1.923, 7.693, -2.04], [0.0, 7.693, -0.68], [0.0, 11.539, -0.68], [0.0, 0.0, -0.68], [0.0, 3.846, -0.68], [3.846, 7.693, -0.68], [3.846, 11.539, -0.68], [3.846, 0.0, -0.68], [3.846, 3.846, -0.68], [0.0, 9.616, 0.68], [0.0, 13.462, 0.68], [0.0, 1.923, 0.68], [0.0, 5.77, 0.68], [3.846, 9.616, 0.68], [3.846, 13.462, 0.68], [3.846, 1.923, 0.68], [3.846, 5.77, 0.68], [1.923, 5.77, 2.04], [1.923, 9.616, 2.04], [1.923, 13.462, 2.04], [1.923, 1.923, 2.04], [5.77, 5.77, 2.04], [5.77, 9.616, 2.04], [5.77, 13.462, 2.04], [5.77, 1.923, 2.04], [1.923, 7.693, 3.4], [1.923, 11.539, 3.4], [1.923, 15.386, 3.4], [1.923, 3.846, 3.4], [5.77, 7.693, 3.4], [5.77, 11.539, 3.4], [5.77, 15.386, 3.4], [5.77, 3.846, 3.4], [3.846, 3.846, 4.76], [3.846, 7.693, 4.76], [3.846, 11.539, 4.76], [3.846, 0.0, 4.76], [0.0, 3.846, 4.76], [0.0, 7.693, 4.76], [0.0, 11.539, 4.76], [0.0, 0.0, 4.76], [3.846, 5.762, 6.161], [3.846, 9.594, 6.084], [3.846, 13.483, 6.084], [3.846, 1.93, 6.16], [7.688, 5.762, 6.16], [7.689, 9.597, 6.088], [7.688, 13.481, 6.088], [-0.006, 1.929, 6.16], [1.924, 9.556, 7.414], [1.924, 13.514, 7.414], [5.764, 9.553, 7.422], [5.764, 13.517, 7.424], [1.918, 1.942, 7.547], [1.919, 5.741, 7.548], [5.767, 1.944, 7.559], [5.768, 5.741, 7.559], [1.937, 11.535, 8.631], [5.748, 11.534, 8.637], [1.923, 7.698, 8.875], [1.923, 15.372, 8.877], [5.76, 7.695, 8.893], [5.76, 15.375, 8.893], [1.92, 3.841, 8.986], [5.76, 3.842, 9.007], [-0.002, 11.531, 9.884], [3.84, 11.534, 9.95], [0.004, 7.732, 10.254], [0.002, 15.332, 10.255], [3.833, 7.719, 10.263], [3.833, 15.346, 10.265], [3.828, 3.84, 10.404], [0.004, 3.84, 10.403], [0.033, 9.811, 11.412], [0.028, 13.251, 11.412], [3.813, 13.296, 11.456], [3.814, 9.768, 11.452], [0.045, 5.879, 11.732], [3.782, 5.86, 11.729], [3.782, 1.821, 11.73], [0.042, 1.799, 11.731], [5.764, 10.337, 12.711], [5.762, 12.73, 12.72], [1.924, 12.741, 12.804], [1.926, 10.321, 12.805], [5.734, 6.081, 13.063], [5.734, 1.603, 13.067], [1.94, 6.056, 13.231], [1.939, 1.621, 13.228], [7.682, 8.316, 13.884], [7.681, 14.746, 13.883], [7.643, 3.84, 13.95], [3.857, 8.475, 14.278], [3.852, 14.58, 14.291], [3.889, 3.84, 14.279], [5.705, 11.506, 15.247], [5.827, 6.276, 15.71], [5.825, 1.401, 15.714], [1.722, 11.52, 15.647], [1.662, 6.26, 16.221], [1.657, 1.424, 16.21], [6.623, 3.843, 17.567], [6.624, 9.01, 17.304], [6.614, 14.018, 17.277], [2.205, 3.846, 18.082], [2.208, 9.0, 17.786], [2.21, 14.047, 17.733], [4.296, 1.225, 18.67], [4.323, 6.452, 18.696], [4.25, 11.508, 18.529], [0.524, 1.241, 19.829], [0.534, 6.434, 19.902], [0.531, 11.502, 19.739], [6.178, 3.873, 20.646], [6.158, 8.973, 20.482], [6.148, 14.038, 20.433], [2.936, 3.872, 21.117], [2.894, 8.988, 21.037], [2.892, 14.022, 20.957], [5.385, 1.226, 22.267], [5.429, 6.464, 22.421], [5.427, 11.497, 22.342], [2.141, 1.227, 22.733], [2.172, 6.448, 22.944], [2.16, 11.514, 22.895], [7.8, 3.856, 23.549], [7.792, 8.982, 23.637], [7.79, 14.052, 23.475], [4.034, 3.876, 24.707], [4.082, 8.976, 24.847], [4.007, 14.035, 24.679], [6.126, 1.26, 25.303], [6.121, 6.442, 25.641], [6.123, 11.488, 25.594], [1.712, 1.258, 25.814], [1.718, 6.466, 26.101], [1.709, 11.476, 26.075]]}, "structure_relaxed_in_r2scan": {"lattice_angstrom": [[7.693, 0.0, 0.0], [0.0, 15.386, 0.0], [0.71, -4.506, 43.382]], "species": ["Ca", "Ca", "Ca", "In", "In", "In", "Ca", "Ca", "Ca", "Ca", "Ca", "Ca", "Si", "Si", "Si", "Si", "Si", "Si", "Si", "Si", "Si", "Si", "Si", "Si", "Si", "Si", "Si", "Si", "Si", "Si", "Si", "Si", "Si", "Si", "Si", "Si", "Si", "Si", "Si", "Si", "Si", "Si", "Si", "Si", "Si", "Si", "Si", "Si", "Si", "Si", "Si", "Si", "Si", "Si", "Si", "Si", "Si", "Si", "Si", "Si", "Si", "Si", "Si", "Si", "Si", "Si", "Si", "Si", "Si", "Si", "Si", "Si", "Si", "Si", "Si", "Si", "Si", "Si", "Si", "Si", "Si", "Si", "Si", "Si", "Si", "Si", "Si", "Si", "Si", "Si", "Si", "Si", "Si", "Si", "Si", "Si", "Si", "Si", "Si", "Si", "Si", "Si", "Si", "Si", "Si", "Si", "Si", "Si", "Si", "Si", "Si", "Si", "Si", "Si", "Si", "Si", "Si", "Si", "Si", "Si", "Si", "Si", "Si", "Si", "Si", "Si", "Si", "Si", "Si", "Si", "Si", "Si", "Si", "Si", "Si", "Si", "Si", "Si", "Si", "Si", "Si", "Si", "Si", "Si", "Si", "Si", "Si", "Si", "Si", "Si", "Si", "Si", "Si", "Si", "Si", "Si", "Si", "Si", "Si", "Si", "Si", "Si", "Si", "Si", "Si", "Si", "Si", "Si", "Si", "Si", "Si", "Si", "Ca", "Ca", "Ca", "Ca", "Ca", "Ca", "In", "In", "In", "Ca", "Ca", "Ca", "Ca", "Ca", "Ca", "In", "In", "In", "Ca", "Ca", "Ca", "Ca", "Ca", "Ca", "In", "In", "In", "Ca", "Ca", "Ca", "Ca", "Ca", "Ca", "In", "In", "In", "Ca", "Ca", "Ca", "Ca", "Ca", "Ca", "In", "In", "In", "Ca", "Ca", "Ca"], "cartesian_positions_angstrom": [[5.955, 3.367, -16.228], [5.966, 8.16, -16.217], [5.89, 13.484, -15.668], [1.903, 3.34, -15.723], [1.898, 8.208, -15.72], [2.099, 13.478, -15.266], [3.805, 5.772, -14.24], [3.856, 1.139, -14.278], [3.863, 10.41, -14.282], [0.021, 5.77, -13.931], [-0.009, 1.34, -13.857], [-0.017, 10.212, -13.86], [5.735, 3.55, -13.234], [5.736, 7.994, -13.23], [1.953, 3.556, -13.078], [1.952, 7.991, -13.078], [5.771, 12.266, -12.815], [5.771, 14.673, -12.818], [1.924, 14.663, -12.738], [1.924, 12.269, -12.743], [3.896, 7.79, -11.727], [7.642, 3.734, -11.731], [3.897, 3.756, -11.727], [7.642, 7.811, -11.73], [3.879, 15.234, -11.472], [3.878, 11.7, -11.473], [7.658, 11.742, -11.425], [7.656, 15.192, -11.424], [3.864, 5.773, -10.4], [7.68, 5.772, -10.403], [3.853, 1.894, -10.271], [3.853, 9.654, -10.273], [7.689, 1.882, -10.258], [7.688, 9.665, -10.26], [3.85, 13.466, -9.977], [7.695, 13.466, -9.907], [1.928, 5.773, -9.008], [5.768, 5.772, -8.979], [1.93, 1.917, -8.894], [1.929, 9.628, -8.896], [5.765, 1.91, -8.881], [5.764, 9.635, -8.883], [1.945, 13.465, -8.653], [5.752, 13.465, -8.647], [1.923, 7.673, -7.564], [1.923, 3.873, -7.563], [5.772, 7.677, -7.552], [5.772, 3.867, -7.55], [1.927, 11.485, -7.432], [1.927, 0.059, -7.431], [5.768, 0.054, -7.421], [5.768, 11.489, -7.422], [3.845, 11.521, -6.087], [3.845, 0.019, -6.087], [3.844, 3.854, -6.162], [3.845, 7.686, -6.163], [0.003, 11.523, -6.091], [0.003, 0.017, -6.091], [0.004, 3.853, -6.161], [0.003, 7.687, -6.162], [3.846, 13.462, -4.76], [3.846, 1.923, -4.76], [3.846, 5.77, -4.76], [3.846, 9.616, -4.76], [0.0, 13.462, -4.76], [0.0, 1.923, -4.76], [0.0, 5.77, -4.76], [0.0, 9.616, -4.76], [5.77, 9.616, -3.4], [5.77, 13.462, -3.4], [5.77, 1.923, -3.4], [5.77, 5.77, -3.4], [1.923, 9.616, -3.4], [1.923, 13.462, -3.4], [1.923, 1.923, -3.4], [1.923, 5.77, -3.4], [5.77, 11.539, -2.04], [5.77, 15.386, -2.04], [5.77, 3.846, -2.04], [5.77, 7.693, -2.04], [1.923, 11.539, -2.04], [1.923, 15.386, -2.04], [1.923, 3.846, -2.04], [1.923, 7.693, -2.04], [0.0, 7.693, -0.68], [0.0, 11.539, -0.68], [0.0, 0.0, -0.68], [0.0, 3.846, -0.68], [3.846, 7.693, -0.68], [3.846, 11.539, -0.68], [3.846, 0.0, -0.68], [3.846, 3.846, -0.68], [0.0, 9.616, 0.68], [0.0, 13.462, 0.68], [0.0, 1.923, 0.68], [0.0, 5.77, 0.68], [3.846, 9.616, 0.68], [3.846, 13.462, 0.68], [3.846, 1.923, 0.68], [3.846, 5.77, 0.68], [1.923, 5.77, 2.04], [1.923, 9.616, 2.04], [1.923, 13.462, 2.04], [1.923, 1.923, 2.04], [5.77, 5.77, 2.04], [5.77, 9.616, 2.04], [5.77, 13.462, 2.04], [5.77, 1.923, 2.04], [1.923, 7.693, 3.4], [1.923, 11.539, 3.4], [1.923, 15.386, 3.4], [1.923, 3.846, 3.4], [5.77, 7.693, 3.4], [5.77, 11.539, 3.4], [5.77, 15.386, 3.4], [5.77, 3.846, 3.4], [3.846, 3.846, 4.76], [3.846, 7.693, 4.76], [3.846, 11.539, 4.76], [3.846, 0.0, 4.76], [0.0, 3.846, 4.76], [0.0, 7.693, 4.76], [0.0, 11.539, 4.76], [0.0, 0.0, 4.76], [3.847, 5.762, 6.162], [3.846, 9.597, 6.087], [3.846, 13.481, 6.087], [3.847, 1.93, 6.162], [7.687, 5.763, 6.16], [7.688, 9.599, 6.091], [7.688, 13.479, 6.091], [-0.006, 1.929, 6.161], [1.923, 9.562, 7.421], [1.923, 13.513, 7.421], [5.763, 9.556, 7.43], [5.763, 13.517, 7.432], [1.918, 1.94, 7.549], [1.918, 5.747, 7.549], [5.767, 1.945, 7.563], [5.768, 5.742, 7.562], [1.936, 11.537, 8.646], [5.744, 11.536, 8.651], [1.923, 7.705, 8.879], [1.924, 15.368, 8.881], [5.758, 7.698, 8.893], [5.758, 15.374, 8.895], [1.92, 3.843, 8.979], [5.759, 3.843, 9.009], [-0.007, 11.535, 9.906], [3.838, 11.536, 9.975], [-0.001, 7.733, 10.257], [-0.001, 15.335, 10.259], [3.834, 7.722, 10.269], [3.834, 15.346, 10.272], [3.823, 3.842, 10.401], [0.008, 3.842, 10.402], [0.029, 9.808, 11.423], [0.028, 13.259, 11.424], [3.809, 13.3, 11.473], [3.807, 9.767, 11.469], [0.043, 5.88, 11.729], [3.786, 5.86, 11.725], [3.788, 1.825, 11.726], [0.042, 1.803, 11.729], [5.761, 10.337, 12.737], [5.762, 12.731, 12.745], [1.914, 12.734, 12.813], [1.914, 10.328, 12.814], [5.731, 6.057, 13.075], [5.732, 1.625, 13.076], [1.947, 6.064, 13.232], [1.948, 1.62, 13.229], [7.69, 8.276, 13.858], [7.7, 14.789, 13.86], [7.66, 3.844, 13.931], [3.824, 8.471, 14.271], [3.816, 14.586, 14.283], [3.876, 3.842, 14.235], [5.569, 11.513, 15.266], [5.774, 6.274, 15.72], [5.777, 1.404, 15.718], [1.773, 11.511, 15.664], [1.711, 6.244, 16.225], [1.7, 1.455, 16.214], [6.628, 3.844, 17.517], [6.654, 9.025, 17.271], [6.642, 14.01, 17.247], [2.137, 3.847, 18.201], [2.188, 8.985, 17.869], [2.187, 14.066, 17.809], [4.294, 1.231, 18.677], [4.323, 6.453, 18.712], [4.25, 11.51, 18.54], [0.558, 1.234, 19.834], [0.548, 6.449, 19.892], [0.546, 11.505, 19.716], [6.162, 3.871, 20.548], [6.142, 8.972, 20.391], [6.136, 14.044, 20.35], [2.957, 3.883, 21.166], [2.89, 8.992, 21.081], [2.888, 14.014, 20.985], [5.379, 1.217, 22.219], [5.448, 6.475, 22.394], [5.446, 11.496, 22.301], [2.168, 1.229, 22.832], [2.198, 6.443, 23.03], [2.194, 11.517, 22.989], [7.781, 3.869, 23.54], [7.795, 8.984, 23.664], [7.793, 14.038, 23.487], [4.061, 3.874, 24.702], [4.102, 8.98, 24.843], [4.029, 14.035, 24.668], [6.222, 1.258, 25.18], [6.171, 6.425, 25.566], [6.169, 11.505, 25.512], [1.733, 1.262, 25.865], [1.717, 6.478, 26.134], [1.705, 11.462, 26.112]]}}, {"contact_face": "(011)", "contact_strains_percent": [6.4, 2.3], "area_angstrom2": 88.8, "formula": "Ca28In12Si96", "electron_barrier_eV": 0.32, "hole_barrier_eV": 0.8, "interface_energy_J_per_m2": -0.04, "k_mesh": [4, 2, 1], "largest_force_eV_per_angstrom": 0.018, "relaxation_settled": true, "thickest_mixed_layer_angstrom": 0.0, "contact_atoms": 40, "contact_atoms_over_3.6_angstrom_from_the_semiconductors": 24, "structure_from_the_learned_potential": {"lattice_angstrom": [[7.693, -0.0, 0.0], [-0.0, 11.539, 0.0], [3.844, 0.273, 36.759]], "species": ["In", "In", "Ca", "In", "Ca", "In", "Ca", "Ca", "Ca", "Ca", "Si", "Si", "Si", "Si", "Si", "Si", "Si", "Si", "Si", "Si", "Si", "Si", "Si", "Si", "Si", "Si", "Si", "Si", "Si", "Si", "Si", "Si", "Si", "Si", "Si", "Si", "Si", "Si", "Si", "Si", "Si", "Si", "Si", "Si", "Si", "Si", "Si", "Si", "Si", "Si", "Si", "Si", "Si", "Si", "Si", "Si", "Si", "Si", "Si", "Si", "Si", "Si", "Si", "Si", "Si", "Si", "Si", "Si", "Si", "Si", "Si", "Si", "Si", "Si", "Si", "Si", "Si", "Si", "Si", "Si", "Si", "Si", "Si", "Si", "Si", "Si", "Si", "Si", "Si", "Si", "Si", "Si", "Si", "Si", "Si", "Si", "Si", "Si", "Si", "Si", "Si", "Si", "Si", "Si", "Si", "Si", "Ca", "Ca", "Ca", "Ca", "In", "Ca", "In", "Ca", "In", "In", "Ca", "Ca", "Ca", "Ca", "Ca", "Ca", "Ca", "Ca", "In", "In", "In", "In", "Ca", "Ca", "Ca", "Ca", "Ca", "Ca", "Ca", "Ca"], "cartesian_positions_angstrom": [[4.045, 10.496, -14.476], [3.767, 4.851, -14.453], [3.62, 1.896, -13.334], [7.702, 2.001, -13.121], [4.077, 7.691, -12.82], [0.244, 7.819, -12.724], [1.924, 4.407, -11.46], [5.772, 11.077, -11.469], [5.697, 4.22, -11.259], [1.967, 11.084, -11.247], [3.831, 1.917, -10.431], [0.004, 1.902, -10.416], [7.687, 6.472, -10.186], [7.703, 8.924, -10.145], [3.859, 8.938, -10.108], [3.843, 6.458, -10.11], [5.75, 1.923, -8.999], [1.934, 1.932, -8.992], [1.913, 5.918, -8.81], [5.778, 9.487, -8.805], [5.773, 5.936, -8.8], [1.932, 9.459, -8.777], [5.778, 3.861, -7.584], [5.778, 0.003, -7.577], [1.915, 3.858, -7.58], [1.92, 11.538, -7.573], [5.788, 7.709, -7.316], [1.916, 7.68, -7.307], [3.85, -0.005, -6.177], [3.846, 3.854, -6.182], [3.854, 7.692, -6.04], [0.001, -0.004, -6.17], [0.001, 3.851, -6.172], [0.003, 7.693, -6.022], [3.846, 1.923, -4.76], [3.846, 5.77, -4.76], [3.846, 9.616, -4.76], [0.0, 1.923, -4.76], [0.0, 5.77, -4.76], [0.0, 9.616, -4.76], [5.77, 9.616, -3.4], [5.77, 1.923, -3.4], [5.77, 5.77, -3.4], [1.923, 9.616, -3.4], [1.923, 1.923, -3.4], [1.923, 5.77, -3.4], [5.77, 11.539, -2.04], [5.77, 3.846, -2.04], [5.77, 7.693, -2.04], [1.923, 11.539, -2.04], [1.923, 3.846, -2.04], [1.923, 7.693, -2.04], [-0.0, 7.693, -0.68], [0.0, 0.0, -0.68], [-0.0, 3.846, -0.68], [3.846, 7.693, -0.68], [3.846, -0.0, -0.68], [3.846, 3.846, -0.68], [-0.0, 9.616, 0.68], [-0.0, 1.923, 0.68], [-0.0, 5.77, 0.68], [3.846, 9.616, 0.68], [3.846, 1.923, 0.68], [3.846, 5.77, 0.68], [1.923, 5.77, 2.04], [1.923, 9.616, 2.04], [1.923, 1.923, 2.04], [5.77, 5.77, 2.04], [5.77, 9.616, 2.04], [5.77, 1.923, 2.04], [1.923, 7.693, 3.4], [1.923, 11.539, 3.4], [1.923, 3.846, 3.4], [5.77, 7.693, 3.4], [5.77, 11.539, 3.4], [5.77, 3.846, 3.4], [3.846, 3.846, 4.76], [3.846, 7.693, 4.76], [3.846, -0.0, 4.76], [0.0, 3.846, 4.76], [0.0, 7.693, 4.76], [0.0, -0.0, 4.76], [3.85, 5.77, 6.039], [3.843, 9.608, 6.183], [3.846, 1.928, 6.177], [7.691, 5.769, 6.021], [7.691, 9.611, 6.172], [7.69, 1.927, 6.169], [1.911, 5.783, 7.305], [5.784, 5.754, 7.314], [1.914, 1.928, 7.572], [1.911, 9.603, 7.579], [5.774, 1.924, 7.575], [5.775, 9.602, 7.583], [1.927, 4.006, 8.777], [5.763, 7.527, 8.799], [5.769, 3.978, 8.805], [1.902, 7.543, 8.81], [1.928, 11.532, 8.988], [5.743, 11.542, 8.996], [3.836, 7.003, 10.107], [3.852, 4.522, 10.111], [7.696, 4.538, 10.143], [7.675, 6.99, 10.19], [-0.002, 0.021, 10.41], [3.823, 11.543, 10.425], [1.961, 2.372, 11.237], [5.688, 9.245, 11.261], [5.767, 2.374, 11.462], [1.919, 9.044, 11.462], [0.26, 5.635, 12.717], [4.1, 5.768, 12.817], [7.692, 11.451, 13.116], [3.6, 0.023, 13.33], [3.78, 8.61, 14.446], [4.026, 2.965, 14.472], [0.675, 2.8, 14.607], [7.106, 8.396, 14.524], [2.159, 6.098, 15.903], [5.751, 0.36, 15.956], [1.815, 10.798, 16.345], [5.884, 5.12, 16.333], [4.532, 8.5, 17.566], [3.26, 2.697, 17.544], [7.648, 2.386, 17.723], [0.125, 8.113, 17.684], [3.961, 5.612, 19.072], [3.812, 11.34, 19.033], [0.685, 5.223, 19.187], [7.111, 11.021, 19.211], [2.037, 8.61, 20.425], [5.66, 2.938, 20.408], [1.914, 1.83, 20.793], [6.0, 7.623, 20.843], [4.536, 10.928, 22.144], [3.243, 5.325, 22.224]]}, "structure_relaxed_in_r2scan": {"lattice_angstrom": [[7.693, 0.0, 0.0], [0.0, 11.539, 0.0], [3.855, 0.256, 36.781]], "species": ["In", "In", "Ca", "In", "Ca", "In", "Ca", "Ca", "Ca", "Ca", "Si", "Si", "Si", "Si", "Si", "Si", "Si", "Si", "Si", "Si", "Si", "Si", "Si", "Si", "Si", "Si", "Si", "Si", "Si", "Si", "Si", "Si", "Si", "Si", "Si", "Si", "Si", "Si", "Si", "Si", "Si", "Si", "Si", "Si", "Si", "Si", "Si", "Si", "Si", "Si", "Si", "Si", "Si", "Si", "Si", "Si", "Si", "Si", "Si", "Si", "Si", "Si", "Si", "Si", "Si", "Si", "Si", "Si", "Si", "Si", "Si", "Si", "Si", "Si", "Si", "Si", "Si", "Si", "Si", "Si", "Si", "Si", "Si", "Si", "Si", "Si", "Si", "Si", "Si", "Si", "Si", "Si", "Si", "Si", "Si", "Si", "Si", "Si", "Si", "Si", "Si", "Si", "Si", "Si", "Si", "Si", "Ca", "Ca", "Ca", "Ca", "In", "Ca", "In", "Ca", "In", "In", "Ca", "Ca", "Ca", "Ca", "Ca", "Ca", "Ca", "Ca", "In", "In", "In", "In", "Ca", "Ca", "Ca", "Ca", "Ca", "Ca", "Ca", "Ca"], "cartesian_positions_angstrom": [[4.041, 10.473, -14.48], [3.756, 4.841, -14.464], [3.582, 1.891, -13.337], [7.704, 2.001, -13.129], [4.099, 7.675, -12.824], [0.241, 7.808, -12.75], [1.951, 4.406, -11.454], [5.742, 11.096, -11.459], [5.672, 4.202, -11.253], [1.98, 11.097, -11.217], [3.826, 1.918, -10.424], [-0.0, 1.898, -10.422], [7.687, 6.473, -10.191], [7.7, 8.917, -10.157], [3.862, 8.933, -10.109], [3.843, 6.46, -10.103], [5.755, 1.926, -9.001], [1.922, 1.926, -8.994], [1.916, 5.911, -8.808], [5.772, 9.488, -8.805], [5.768, 5.931, -8.8], [1.937, 9.452, -8.781], [5.773, 3.856, -7.581], [5.779, 0.006, -7.577], [1.915, 3.851, -7.578], [1.916, 11.536, -7.574], [5.792, 7.709, -7.325], [1.912, 7.675, -7.314], [3.848, -0.008, -6.178], [3.844, 3.858, -6.18], [3.854, 7.692, -6.043], [-0.001, -0.006, -6.17], [-0.002, 3.853, -6.174], [0.002, 7.693, -6.022], [3.846, 1.923, -4.76], [3.846, 5.77, -4.76], [3.846, 9.616, -4.76], [0.0, 1.923, -4.76], [0.0, 5.77, -4.76], [0.0, 9.616, -4.76], [5.77, 9.616, -3.4], [5.77, 1.923, -3.4], [5.77, 5.77, -3.4], [1.923, 9.616, -3.4], [1.923, 1.923, -3.4], [1.923, 5.77, -3.4], [5.77, 11.539, -2.04], [5.77, 3.846, -2.04], [5.77, 7.693, -2.04], [1.923, 11.539, -2.04], [1.923, 3.846, -2.04], [1.923, 7.693, -2.04], [0.0, 7.693, -0.68], [0.0, 0.0, -0.68], [0.0, 3.846, -0.68], [3.846, 7.693, -0.68], [3.846, 0.0, -0.68], [3.846, 3.846, -0.68], [0.0, 9.616, 0.68], [0.0, 1.923, 0.68], [0.0, 5.77, 0.68], [3.846, 9.616, 0.68], [3.846, 1.923, 0.68], [3.846, 5.77, 0.68], [1.923, 5.77, 2.04], [1.923, 9.616, 2.04], [1.923, 1.923, 2.04], [5.77, 5.77, 2.04], [5.77, 9.616, 2.04], [5.77, 1.923, 2.04], [1.923, 7.693, 3.4], [1.923, 11.539, 3.4], [1.923, 3.846, 3.4], [5.77, 7.693, 3.4], [5.77, 11.539, 3.4], [5.77, 3.846, 3.4], [3.846, 3.846, 4.76], [3.846, 7.693, 4.76], [3.846, 0.0, 4.76], [0.0, 3.846, 4.76], [0.0, 7.693, 4.76], [0.0, 0.0, 4.76], [3.853, 5.771, 6.043], [3.843, 9.605, 6.18], [3.846, 1.931, 6.178], [7.693, 5.77, 6.021], [7.69, 9.61, 6.174], [7.691, 1.929, 6.17], [1.911, 5.79, 7.313], [5.791, 5.756, 7.325], [1.914, 1.929, 7.573], [1.913, 9.613, 7.578], [5.777, 1.92, 7.576], [5.772, 9.608, 7.58], [1.935, 4.012, 8.779], [5.765, 7.534, 8.799], [5.77, 3.977, 8.805], [1.912, 7.552, 8.808], [1.919, 11.537, 8.991], [5.752, 11.538, 8.999], [3.84, 7.004, 10.102], [3.859, 4.531, 10.108], [7.698, 4.546, 10.157], [7.683, 6.991, 10.192], [-0.002, 0.028, 10.418], [3.823, 11.546, 10.421], [1.978, 2.367, 11.211], [5.669, 9.265, 11.252], [5.741, 2.364, 11.454], [1.95, 9.057, 11.452], [0.252, 5.657, 12.746], [4.11, 5.79, 12.819], [7.702, 11.464, 13.123], [3.576, 0.036, 13.332], [3.766, 8.626, 14.454], [4.037, 2.993, 14.472], [0.674, 2.787, 14.614], [7.088, 8.408, 14.533], [2.182, 6.094, 15.899], [5.729, 0.35, 15.933], [1.801, 10.806, 16.347], [5.882, 5.147, 16.336], [4.518, 8.521, 17.575], [3.257, 2.702, 17.554], [7.634, 2.363, 17.712], [0.119, 8.082, 17.681], [3.963, 5.643, 19.088], [3.791, 11.361, 19.056], [0.672, 5.203, 19.192], [7.107, 11.022, 19.216], [2.038, 8.579, 20.433], [5.65, 2.921, 20.423], [1.886, 1.834, 20.833], [6.03, 7.628, 20.868], [4.532, 10.938, 22.155], [3.239, 5.313, 22.237]]}}, {"contact_face": "(001)", "contact_strains_percent": [1.3, 0.3], "area_angstrom2": 118.4, "formula": "Ca54In24Si136", "electron_barrier_eV": 0.12, "hole_barrier_eV": 1.0, "interface_energy_J_per_m2": 0.35, "k_mesh": [6, 2, 1], "largest_force_eV_per_angstrom": 0.051, "relaxation_settled": true, "thickest_mixed_layer_angstrom": 1.6, "contact_atoms": 78, "contact_atoms_over_3.6_angstrom_from_the_semiconductors": 53, "structure_from_the_learned_potential": {"lattice_angstrom": [[3.846, 3.846, 0.0], [-15.386, 15.386, 0.0], [1.326, 1.243, 43.762]], "species": ["Ca", "In", "Ca", "Ca", "In", "In", "Ca", "Ca", "Ca", "Ca", "Ca", "Si", "Si", "Si", "Si", "Si", "Si", "Si", "Si", "Si", "Si", "Si", "Si", "Si", "Si", "Si", "Si", "Si", "Si", "Si", "Si", "Si", "Si", "Si", "Si", "Si", "Si", "Si", "Si", "Si", "Si", "Si", "Si", "Si", "Si", "Si", "Si", "Si", "Si", "Si", "Si", "Si", "Si", "Si", "Si", "Si", "Si", "Si", "Si", "Si", "Si", "Si", "Si", "Si", "Si", "Si", "Si", "Si", "Si", "Si", "Si", "Si", "Si", "Si", "Si", "Si", "Si", "Si", "Si", "Si", "Si", "Si", "Si", "Si", "Si", "Si", "Si", "Si", "Si", "Si", "Si", "Si", "Si", "Si", "Si", "Si", "Si", "Si", "Si", "Si", "Si", "Si", "Si", "Si", "Si", "Si", "Si", "Si", "Si", "Si", "Si", "Si", "Si", "Si", "Si", "Si", "Si", "Si", "Si", "Si", "Si", "Si", "Si", "Si", "Si", "Si", "Si", "Si", "Si", "Si", "Si", "Si", "Si", "Si", "Si", "Si", "Si", "Si", "Si", "Ca", "Si", "Si", "Ca", "Si", "Si", "Si", "Si", "Ca", "Ca", "Si", "Si", "Ca", "Ca", "Ca", "In", "Ca", "In", "Ca", "In", "Ca", "Ca", "Ca", "Ca", "In", "In", "In", "Ca", "Ca", "Ca", "Ca", "Ca", "Ca", "In", "In", "In", "Ca", "Ca", "Ca", "Ca", "Ca", "Ca", "In", "In", "In", "Ca", "Ca", "Ca", "Ca", "Ca", "Ca", "In", "In", "In", "Ca", "Ca", "Ca", "Ca", "Ca", "Ca", "In", "In", "In", "Ca", "Ca", "Ca", "Ca", "Ca", "Ca", "In", "In", "In", "Ca", "Ca", "Ca"], "cartesian_positions_angstrom": [[-9.019, 9.503, -12.943], [-0.417, 1.534, -12.945], [-3.001, 3.663, -12.829], [-13.512, 14.511, -12.73], [-10.943, 12.182, -12.606], [-5.162, 6.117, -12.823], [-5.378, 9.431, -12.401], [-10.199, 15.239, -11.323], [0.89, 3.963, -11.275], [-2.668, 7.592, -10.994], [-7.914, 11.63, -10.398], [-7.487, 14.392, -10.305], [-0.001, 1.147, -10.277], [-11.557, 17.886, -10.328], [-7.649, 8.803, -10.268], [0.005, 6.454, -10.115], [-3.742, 10.25, -10.151], [-11.519, 12.906, -10.026], [-3.884, 5.06, -10.155], [-13.449, 17.291, -8.958], [-5.725, 9.597, -8.925], [1.972, 5.759, -8.891], [-9.564, 9.595, -8.916], [-9.687, 17.344, -8.869], [-9.551, 13.537, -8.811], [-1.895, 5.73, -8.811], [-5.725, 5.781, -8.785], [1.85, 3.822, -7.525], [-5.84, 11.518, -7.514], [-9.533, 11.541, -7.494], [-13.412, 15.415, -7.508], [-1.847, 3.804, -7.469], [-5.692, 7.726, -7.465], [-9.671, 15.439, -7.456], [-1.999, 7.679, -7.45], [-3.85, 11.542, -6.173], [-7.68, 11.54, -6.081], [-3.845, 3.837, -6.159], [-3.851, 7.697, -6.056], [-0.01, 0.0, -6.18], [0.02, 3.845, -6.083], [-7.68, 15.392, -6.162], [-11.553, 15.388, -6.087], [-7.693, 9.616, -4.76], [-7.693, 13.462, -4.76], [-3.846, 5.77, -4.76], [-3.846, 9.616, -4.76], [0.0, 1.923, -4.76], [0.0, 5.77, -4.76], [-11.539, 13.462, -4.76], [-11.539, 17.309, -4.76], [-1.923, 9.616, -3.4], [-5.77, 9.616, -3.4], [-1.923, 1.923, -3.4], [-1.923, 5.77, -3.4], [-13.462, 13.462, -3.4], [1.923, 1.923, -3.4], [-9.616, 9.616, -3.4], [-9.616, 13.462, -3.4], [-5.77, 7.693, -2.04], [-5.77, 11.539, -2.04], [-1.923, 3.846, -2.04], [-1.923, 7.693, -2.04], [-13.462, 15.386, -2.04], [1.923, 3.846, -2.04], [-9.616, 11.539, -2.04], [-9.616, 15.386, -2.04], [-3.846, 3.846, -0.68], [-3.846, 7.693, -0.68], [0.0, 0.0, -0.68], [0.0, 3.846, -0.68], [-7.693, 15.386, -0.68], [-11.539, 15.386, -0.68], [-7.693, 7.693, -0.68], [-7.693, 11.539, -0.68], [-3.846, 5.77, 0.68], [-3.846, 9.616, 0.68], [0.0, 1.923, 0.68], [0.0, 5.77, 0.68], [-11.539, 13.462, 0.68], [-11.539, 17.309, 0.68], [-7.693, 9.616, 0.68], [-7.693, 13.462, 0.68], [-1.923, 1.923, 2.04], [-1.923, 5.77, 2.04], [-13.462, 13.462, 2.04], [1.923, 1.923, 2.04], [-9.616, 9.616, 2.04], [-9.616, 13.462, 2.04], [-1.923, 9.616, 2.04], [-5.77, 9.616, 2.04], [-1.923, 3.846, 3.4], [-1.923, 7.693, 3.4], [-13.462, 15.386, 3.4], [1.923, 3.846, 3.4], [-9.616, 11.539, 3.4], [-9.616, 15.386, 3.4], [-5.77, 7.693, 3.4], [-5.77, 11.539, 3.4], [0.0, 0.0, 4.76], [0.0, 3.846, 4.76], [-7.693, 15.386, 4.76], [-11.539, 15.386, 4.76], [-7.693, 7.693, 4.76], [-7.693, 11.539, 4.76], [-3.846, 3.846, 4.76], [-3.846, 7.693, 4.76], [0.013, 1.928, 6.136], [-0.017, 5.76, 6.129], [-11.522, 13.466, 6.118], [-11.582, 17.308, 6.121], [-7.686, 9.614, 6.13], [-7.751, 13.451, 6.095], [-3.828, 5.774, 6.152], [-3.801, 9.624, 6.094], [-9.631, 17.311, 7.403], [-5.837, 13.421, 7.408], [-5.693, 9.684, 7.441], [1.916, 5.761, 7.458], [-5.763, 5.8, 7.503], [-9.621, 13.472, 7.534], [-1.91, 5.723, 7.551], [1.909, 1.928, 7.559], [-9.66, 11.448, 8.772], [-5.716, 7.8, 8.809], [-1.912, 7.7, 8.848], [-13.508, 15.302, 8.83], [-9.61, 15.472, 8.834], [1.937, 3.916, 8.899], [-5.78, 11.569, 8.867], [-1.93, 3.743, 8.921], [-7.782, 10.837, 10.009], [-11.571, 15.351, 10.156], [-11.508, 11.521, 10.208], [-7.668, 8.4, 10.185], [-3.791, 7.765, 10.268], [0.023, 3.775, 10.302], [-0.034, 7.641, 10.325], [-11.526, 19.198, 10.307], [-5.913, 6.028, 11.03], [-10.875, 13.528, 11.504], [-12.192, 17.193, 11.539], [-5.446, 10.045, 11.527], [0.813, 1.882, 11.656], [-0.864, 5.624, 11.59], [-3.198, 5.806, 11.637], [-8.555, 13.697, 11.657], [-1.96, 2.08, 12.102], [-9.48, 16.289, 12.46], [-8.081, 11.491, 12.204], [-7.274, 7.97, 12.66], [-6.118, 13.39, 13.291], [-0.806, 7.872, 13.591], [-11.212, 18.852, 13.686], [-11.96, 15.472, 14.445], [-4.447, 7.614, 14.137], [-1.536, 4.806, 14.247], [-9.651, 13.039, 14.432], [-6.983, 10.224, 14.357], [0.87, 2.711, 14.723], [1.015, 6.284, 16.063], [-9.407, 16.727, 16.148], [-4.243, 11.356, 15.661], [3.209, 4.101, 16.623], [-7.109, 14.374, 16.398], [-1.992, 9.206, 16.3], [-2.594, 6.012, 17.126], [-12.848, 16.308, 17.528], [-7.774, 11.149, 17.293], [-0.0, 3.444, 18.412], [-10.264, 13.673, 18.329], [-5.155, 8.514, 18.027], [0.606, 6.68, 19.217], [-9.603, 16.868, 19.334], [-4.518, 11.74, 18.965], [3.497, 3.789, 19.76], [-6.816, 14.059, 19.613], [-1.741, 8.975, 19.488], [-1.883, 5.307, 20.909], [-12.035, 15.455, 21.09], [-6.878, 10.261, 20.843], [1.037, 2.403, 21.361], [-9.201, 12.602, 21.351], [-4.218, 7.612, 21.183], [1.642, 5.644, 22.263], [-8.593, 15.845, 22.306], [-3.505, 10.746, 22.182], [-11.151, 18.435, 23.352], [-6.045, 13.267, 23.241], [-0.938, 8.194, 23.114], [-1.595, 4.992, 24.11], [-11.745, 15.19, 24.271], [-6.708, 10.072, 24.086], [0.739, 2.708, 24.492], [-9.484, 12.872, 24.544], [-4.38, 7.79, 24.451], [0.762, 6.471, 25.854], [-9.33, 16.631, 25.95], [-4.22, 11.409, 25.85], [3.107, 4.204, 26.297], [-7.067, 14.281, 26.411], [-1.88, 9.161, 26.144], [-2.586, 6.029, 27.107], [-12.828, 16.336, 27.183], [-7.776, 11.114, 27.118], [-0.06, 3.376, 27.939], [-10.36, 13.837, 28.075], [-5.285, 8.569, 28.277], [0.798, 6.252, 29.163], [-9.62, 16.921, 29.154], [-5.125, 12.231, 28.847], [3.585, 3.851, 29.429], [-7.179, 14.593, 29.648], [-1.386, 8.664, 29.226]]}, "structure_relaxed_in_r2scan": {"lattice_angstrom": [[3.846, 3.846, 0.0], [-15.386, 15.386, 0.0], [1.283, 1.286, 43.801]], "species": ["Ca", "In", "Ca", "Ca", "In", "In", "Ca", "Ca", "Ca", "Ca", "Ca", "Si", "Si", "Si", "Si", "Si", "Si", "Si", "Si", "Si", "Si", "Si", "Si", "Si", "Si", "Si", "Si", "Si", "Si", "Si", "Si", "Si", "Si", "Si", "Si", "Si", "Si", "Si", "Si", "Si", "Si", "Si", "Si", "Si", "Si", "Si", "Si", "Si", "Si", "Si", "Si", "Si", "Si", "Si", "Si", "Si", "Si", "Si", "Si", "Si", "Si", "Si", "Si", "Si", "Si", "Si", "Si", "Si", "Si", "Si", "Si", "Si", "Si", "Si", "Si", "Si", "Si", "Si", "Si", "Si", "Si", "Si", "Si", "Si", "Si", "Si", "Si", "Si", "Si", "Si", "Si", "Si", "Si", "Si", "Si", "Si", "Si", "Si", "Si", "Si", "Si", "Si", "Si", "Si", "Si", "Si", "Si", "Si", "Si", "Si", "Si", "Si", "Si", "Si", "Si", "Si", "Si", "Si", "Si", "Si", "Si", "Si", "Si", "Si", "Si", "Si", "Si", "Si", "Si", "Si", "Si", "Si", "Si", "Si", "Si", "Si", "Si", "Si", "Si", "Ca", "Si", "Si", "Ca", "Si", "Si", "Si", "Si", "Ca", "Ca", "Si", "Si", "Ca", "Ca", "Ca", "In", "Ca", "In", "Ca", "In", "Ca", "Ca", "Ca", "Ca", "In", "In", "In", "Ca", "Ca", "Ca", "Ca", "Ca", "Ca", "In", "In", "In", "Ca", "Ca", "Ca", "Ca", "Ca", "Ca", "In", "In", "In", "Ca", "Ca", "Ca", "Ca", "Ca", "Ca", "In", "In", "In", "Ca", "Ca", "Ca", "Ca", "Ca", "Ca", "In", "In", "In", "Ca", "Ca", "Ca", "Ca", "Ca", "Ca", "In", "In", "In", "Ca", "Ca", "Ca"], "cartesian_positions_angstrom": [[-8.906, 9.468, -13.03], [-0.407, 1.528, -12.924], [-3.012, 3.635, -12.89], [-13.512, 14.476, -12.795], [-10.89, 12.174, -12.635], [-5.101, 6.124, -12.85], [-5.326, 9.424, -12.435], [-10.166, 15.251, -11.337], [0.958, 3.952, -11.275], [-2.648, 7.622, -11.01], [-7.922, 11.63, -10.426], [-7.454, 14.404, -10.349], [-0.016, 1.168, -10.253], [-11.546, 17.916, -10.296], [-7.662, 8.772, -10.256], [0.02, 6.459, -10.114], [-3.809, 10.231, -10.097], [-11.55, 12.932, -10.06], [-3.861, 5.063, -10.142], [-13.456, 17.307, -8.943], [-5.759, 9.598, -8.886], [1.955, 5.756, -8.857], [-9.57, 9.591, -8.923], [-9.693, 17.338, -8.84], [-9.573, 13.537, -8.829], [-1.895, 5.736, -8.819], [-5.741, 5.766, -8.788], [1.852, 3.823, -7.505], [-5.842, 11.52, -7.5], [-9.552, 11.545, -7.502], [-13.415, 15.417, -7.506], [-1.86, 3.813, -7.471], [-5.718, 7.712, -7.463], [-9.671, 15.429, -7.449], [-2.003, 7.676, -7.45], [-3.858, 11.536, -6.163], [-7.694, 11.546, -6.084], [-3.849, 3.838, -6.16], [-3.862, 7.695, -6.062], [-0.007, 0.003, -6.176], [0.009, 3.845, -6.079], [-7.683, 15.39, -6.16], [-11.555, 15.385, -6.083], [-7.693, 9.616, -4.76], [-7.693, 13.462, -4.76], [-3.846, 5.77, -4.76], [-3.846, 9.616, -4.76], [0.0, 1.923, -4.76], [0.0, 5.77, -4.76], [-11.539, 13.462, -4.76], [-11.539, 17.309, -4.76], [-1.923, 9.616, -3.4], [-5.77, 9.616, -3.4], [-1.923, 1.923, -3.4], [-1.923, 5.77, -3.4], [-13.462, 13.462, -3.4], [1.923, 1.923, -3.4], [-9.616, 9.616, -3.4], [-9.616, 13.462, -3.4], [-5.77, 7.693, -2.04], [-5.77, 11.539, -2.04], [-1.923, 3.846, -2.04], [-1.923, 7.693, -2.04], [-13.462, 15.386, -2.04], [1.923, 3.846, -2.04], [-9.616, 11.539, -2.04], [-9.616, 15.386, -2.04], [-3.846, 3.846, -0.68], [-3.846, 7.693, -0.68], [0.0, 0.0, -0.68], [0.0, 3.846, -0.68], [-7.693, 15.386, -0.68], [-11.539, 15.386, -0.68], [-7.693, 7.693, -0.68], [-7.693, 11.539, -0.68], [-3.846, 5.77, 0.68], [-3.846, 9.616, 0.68], [0.0, 1.923, 0.68], [0.0, 5.77, 0.68], [-11.539, 13.462, 0.68], [-11.539, 17.309, 0.68], [-7.693, 9.616, 0.68], [-7.693, 13.462, 0.68], [-1.923, 1.923, 2.04], [-1.923, 5.77, 2.04], [-13.462, 13.462, 2.04], [1.923, 1.923, 2.04], [-9.616, 9.616, 2.04], [-9.616, 13.462, 2.04], [-1.923, 9.616, 2.04], [-5.77, 9.616, 2.04], [-1.923, 3.846, 3.4], [-1.923, 7.693, 3.4], [-13.462, 15.386, 3.4], [1.923, 3.846, 3.4], [-9.616, 11.539, 3.4], [-9.616, 15.386, 3.4], [-5.77, 7.693, 3.4], [-5.77, 11.539, 3.4], [0.0, 0.0, 4.76], [0.0, 3.846, 4.76], [-7.693, 15.386, 4.76], [-11.539, 15.386, 4.76], [-7.693, 7.693, 4.76], [-7.693, 11.539, 4.76], [-3.846, 3.846, 4.76], [-3.846, 7.693, 4.76], [0.016, 1.928, 6.14], [-0.017, 5.763, 6.13], [-11.523, 13.467, 6.117], [-11.576, 17.311, 6.12], [-7.684, 9.617, 6.129], [-7.746, 13.453, 6.092], [-3.827, 5.772, 6.151], [-3.798, 9.619, 6.095], [-9.626, 17.317, 7.41], [-5.829, 13.436, 7.405], [-5.695, 9.69, 7.441], [1.912, 5.772, 7.463], [-5.761, 5.798, 7.507], [-9.62, 13.482, 7.522], [-1.91, 5.733, 7.548], [1.922, 1.939, 7.552], [-9.67, 11.472, 8.765], [-5.718, 7.808, 8.802], [-1.908, 7.693, 8.854], [-13.484, 15.326, 8.826], [-9.6, 15.47, 8.829], [1.943, 3.92, 8.896], [-5.77, 11.583, 8.857], [-1.931, 3.76, 8.925], [-7.784, 10.863, 10.0], [-11.549, 15.358, 10.156], [-11.509, 11.521, 10.207], [-7.669, 8.427, 10.192], [-3.791, 7.775, 10.269], [0.031, 3.777, 10.308], [-0.034, 7.638, 10.34], [-11.506, 19.23, 10.279], [-5.928, 6.045, 11.027], [-10.878, 13.511, 11.488], [-12.153, 17.251, 11.474], [-5.44, 10.068, 11.53], [0.863, 1.898, 11.653], [-0.881, 5.63, 11.564], [-3.21, 5.84, 11.653], [-8.554, 13.7, 11.652], [-1.936, 2.06, 12.108], [-9.478, 16.261, 12.501], [-8.139, 11.485, 12.183], [-7.294, 8.022, 12.631], [-6.147, 13.377, 13.338], [-0.785, 7.894, 13.564], [-11.224, 18.808, 13.721], [-11.982, 15.457, 14.501], [-4.436, 7.588, 14.137], [-1.54, 4.828, 14.24], [-9.679, 13.04, 14.434], [-7.004, 10.271, 14.345], [0.846, 2.676, 14.773], [1.001, 6.272, 16.029], [-9.4, 16.685, 16.169], [-4.212, 11.351, 15.644], [3.157, 4.09, 16.654], [-7.079, 14.356, 16.426], [-1.974, 9.163, 16.284], [-2.578, 5.988, 17.161], [-12.841, 16.276, 17.541], [-7.756, 11.125, 17.306], [0.012, 3.423, 18.416], [-10.264, 13.63, 18.338], [-5.129, 8.498, 18.05], [0.6, 6.664, 19.16], [-9.63, 16.864, 19.334], [-4.559, 11.783, 18.899], [3.476, 3.78, 19.777], [-6.835, 14.07, 19.656], [-1.728, 8.956, 19.491], [-1.883, 5.293, 20.882], [-12.065, 15.468, 21.09], [-6.893, 10.279, 20.809], [1.019, 2.394, 21.394], [-9.198, 12.598, 21.395], [-4.192, 7.578, 21.198], [1.612, 5.658, 22.259], [-8.629, 15.876, 22.332], [-3.525, 10.763, 22.148], [-11.185, 18.449, 23.362], [-6.059, 13.288, 23.251], [-0.969, 8.22, 23.101], [-1.588, 4.965, 24.068], [-11.759, 15.176, 24.278], [-6.686, 10.071, 24.054], [0.727, 2.697, 24.52], [-9.507, 12.897, 24.557], [-4.382, 7.794, 24.46], [0.752, 6.466, 25.819], [-9.352, 16.621, 25.974], [-4.191, 11.414, 25.815], [3.082, 4.203, 26.334], [-7.059, 14.285, 26.43], [-1.869, 9.162, 26.164], [-2.545, 6.029, 27.119], [-12.811, 16.318, 27.186], [-7.745, 11.105, 27.082], [-0.052, 3.351, 27.948], [-10.339, 13.8, 28.046], [-5.25, 8.586, 28.215], [0.719, 6.237, 29.106], [-9.663, 16.834, 29.223], [-5.09, 12.245, 28.811], [3.567, 3.833, 29.462], [-7.158, 14.587, 29.657], [-1.391, 8.709, 29.23]]}}], "notes_on_the_results": {"notes": ["in 1 of its 3 cells the two crystals have mixed, so the interface isn't abrupt: the barrier there is that of the mixed layer found, and not of the contact's own crystal and face, and the interface energy includes the heat of that reaction, as far as this thin cell and short search let it go", "the search could add or remove atoms at the chemical potentials given, as if from a reservoir, and the interface energy includes what that gained; had the two crystals been their only source, with pure elements left over, the same cells would give 0.20 J/m², or less if those elements reacted in turn"]}, "run_times": ["structure search with the learned potential PET-MAD, 3 runs (145 to 220 atoms): 725 to 844 s each on 16 vCPUs (AMD EPYC, Intel Xeon).", "r²SCAN relaxation in our DFT code (220 atoms): 193 s on 16 vCPUs (AMD EPYC).", "r²SCAN single point in our DFT code (220 atoms): 266 s on 60 vCPUs (Intel Xeon).", "r²SCAN relaxation in our DFT code (214 atoms): 251 s on 60 vCPUs (Intel Xeon).", "r²SCAN single point in our DFT code (214 atoms): 218 s on 60 vCPUs (Intel Xeon).", "structure search with the learned potential PET-MAD (136 atoms): 920 s on 16 vCPUs (AMD EPYC).", "r²SCAN relaxation of a contact's cell in our DFT code (136 atoms): 61 s on 16 vCPUs (Intel Xeon).", "r²SCAN single point of a contact's cell in our DFT code (136 atoms): 58 s on 16 vCPUs (AMD EPYC).", "r²SCAN single point of the bulk semiconductor in our DFT code (2 atoms): 6 s on 16 vCPUs (AMD EPYC).", "r²SCAN single points of the bulk references in our DFT code (2 atoms): 4 s on 16 vCPUs (AMD EPYC).", "r²SCAN single points of the bulk references in our DFT code, 3 runs (1 to 12 atoms): 3 to 11 s each on 8 vCPUs (AMD EPYC)."]}